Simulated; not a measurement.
{"formula": "Ca3ZnON2", "space_group": "P4/mmm", "property": "electronic permittivity and Born charges", "method": {"name": "HSE06 perturbation theory, with the ions held, on the structure from r²SCAN", "program": "dft", "known_error": "In our tests of HSE06 on 19 crystals without moments, the electronic permittivity was typically 2% from the measured one, and at worst 35% too low."}, "notes": ["The indices and the reflectance, at normal incidence, hold well below the gap and above the vibrations, and the polarisability is by Clausius and Mossotti's relation. A single permittivity is a mean over directions, and the single index and the reflectance follow from the mean electronic permittivity. The principal indices are listed lowest first, and the birefringence is their spread.", "Tensors have x along a and y in the plane of a and b, and a Born tensor is that of the atom at its site's listed position, with a row for each direction of the field. An element's sites are numbered in the structure's order.", "The structure's stability wasn't tested in HSE06."], "caution": "Some of these results are doubtful; see the notes after them.", "values": {"electronic_permittivity": 4.67, "refractive_index": 2.16, "principal_refractive_indices": [2.093, 2.093, 2.291], "birefringence": 0.199, "reflectance_below_the_gap": 0.135, "electronic_polarisability_Å3_per_formula_unit": 14.0, "electronic_permittivity_tensor": [[4.38, 0, 0], [0, 4.38, 0], [0, 0, 5.25]], "born_charges_e": [{"site": "Ca1", "mean": 2.69, "tensor": [[2.2, 0, 0], [0, 2.2, 0], [0, 0, 3.66]]}, {"site": "Ca2", "mean": 2.23, "tensor": [[2.35, 0, 0], [0, 2.35, 0], [0, 0, 1.99]]}, {"site": "Zn", "mean": 0.66, "tensor": [[0.11, 0, 0], [0, 0.11, 0], [0, 0, 1.76]]}, {"site": "O", "mean": -2.6, "tensor": [[-2.22, 0, 0], [0, -2.22, 0], [0, 0, -3.36]]}, {"site": "N", "mean": -2.61, "tensor": [[-2.4, 0, 0], [0, -2.4, 0], [0, 0, -3.02]]}]}, "structure": {"cell": {"a": 3.526, "c": 8.598}, "sites": [["Ca", "1a", 0, 0, 0], ["Ca", "2h", 0.5, 0.5, 0.266], ["Zn", "1b", 0, 0, 0.5], ["O", "1c", 0.5, 0.5, 0], ["N", "2g", 0, 0, 0.2879]], "relaxed_in": "r²SCAN", "starting_structure": "a calculated one from the Alexandria database"}, "ground_state": {"method": "r²SCAN", "program": "dft", "energy_above_hull_meV_per_atom": 11, "magnetic_order": "none"}, "notes_on_the_results": {"notes": ["Where the gap without exact exchange is narrow or closed, as it is here, HSE06's electronic permittivity can be far off.", "The remaining notes are on the crystal's structure and ground state.", "At its size, the gap in r²SCAN is typically 20 to 40% too narrow, by our tests, and can be under half the real one."]}, "run_times": {"this_property": ["HSE06 single point (7 atoms, 36 k-points): 6 s on 16 vCPUs (Intel Xeon).", "HSE06 DFPT permittivity and Born charges with their ground state (7 atoms, 36 k-points, further k-points of its own for the field's response): 58 s on 16 vCPUs (AMD EPYC).", "Together these used 17 vCPU-minutes."]}}